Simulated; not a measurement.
{"material": "amorphous Ti₆₈Ta₃₂ oxide", "family": "optical oxide films and glasses", "design": {"base": "Ti", "second": "Ta", "second_percent": 32, "third": null, "third_percent": 0, "fourth": null, "fourth_percent": 0}, "nominal_atomic_percent": {"O": 68.35, "Ta": 10.13, "Ti": 21.52}, "method": "One cell of this glass, which learned potentials quenched from the melt and DFT then relaxed. One cell's values scatter about the glass's. Springs kept the hot anions from pairing. So fast a quench leaves more disorder than a real glass has, and the composition may really crystallise or unmix. VASP then calculated the cells in r²SCAN+rVV10 at one k-point, without spin. A cell counts as relaxed if no force is over 0.15 eV/Å. A learned potential proposes how the ions follow a strain or a field, and directions in which it slides are pinned. That can leave one cell's modulus a fifth too high. The moduli are Voigt's averages, an upper bound. Neighbours are counted within 1.32 times the cation's usual distance to its three nearest anions, and their means are over the cations. The mean bond length averages each kind of bond's median. The formation energy is from the elements' crystals and molecules, whose runs had their own cutoff and k-meshes, with no correction. The electrons' responses are plain r²SCAN's. The spectrum is of independent electrons on a finer mesh, with the empty bands raised by HSE06's shift. Tauc's line is fitted where α is 30,000 to 200,000 per cm, and no gap is given where it ends well below the cells' lowest transitions. The index is at 633 nm, from ε∞ in a finite field, with that spectrum's dispersion.", "check_against_measurements": {"summary": "Against measurements on dense films and bulk glasses of oxides and oxynitrides, this method's mean error, and its root-mean-square error in a change, were: density 1% low and 5% (45 cases); Young's modulus 18% low and 21% (29 cases); index 1% high and 3% (34 cases); dielectric constant κ 3% low and 37% (76 cases); Tauc gap 13% low and 23% (31 cases, and 1 with no value). Over amorphous materials of all sorts, they were 1% high and 2% for 50 bond lengths, and 1% high and 13% for 53 coordination numbers. No formation energy or thermal conductivity was compared.", "properties": {"density": {"bar": "met", "least_change_taken_as_resolved": "12%"}, "Young's modulus": {"bar": "missed, with an error in a change of 21% (23% among films), against a bar of 11% and 64% for predicting no change", "least_change_taken_as_resolved": "26%"}, "refractive index": {"bar": "missed, with an error in a change of 4.1% among films, against a bar of 3.5% and 19% for predicting no change", "least_change_taken_as_resolved": "7%"}, "dielectric constant κ": {"bar": "missed, with an error in a change of 37% (45% among films), against a bar of 15% and 90% for predicting no change", "least_change_taken_as_resolved": "57%"}, "Tauc gap": {"bar": "missed, with an error in a change of 23%, against a bar of 9% and 39% for predicting no change", "least_change_taken_as_resolved": "26%"}, "mean bond length": {"bar": "missed, with an error in a change of 2.7% among films, against a bar of 2% and 22% for predicting no change", "least_change_taken_as_resolved": "4%"}, "mean coordination number": {"bar": "missed, with an error in a change of 13% (15% among films), against a bar of 10% and 69% for predicting no change", "least_change_taken_as_resolved": "17%"}}}, "atoms_in_the_cell": {"O": 67, "Ta": 10, "Ti": 21}, "density_g_per_cm3": 5.67, "youngs_modulus_gpa": 146.704, "mean_coordination": 5.742, "mean_bond_length_angstrom": 1.965, "formation_energy_ev_per_atom": -3.208, "static_dielectric_constant": 31.222, "refractive_index": 2.389, "tauc_gap_ev": 4.076, "bulk_modulus_gpa": 124.194, "shear_modulus_gpa": 56.29, "electronic_dielectric_constant": 5.383, "hse06_gap_between_levels_at_gamma_ev": 4.132, "failures": [], "structure_from_the_learned_potential": {"cubic_cell_side_angstrom": 10.477, "positions_angstrom": {"O": [[10.368, 2.468, 1.502], [9.836, 2.868, 4.069], [4.875, 3.701, 10.045], [8.32, 5.195, 5.786], [1.879, 6.749, 1.645], [3.821, 4.078, 7.537], [2.731, 6.088, 6.408], [4.334, 5.732, 1.048], [4.972, 7.767, 6.706], [3.146, 8.898, 1.45], [5.663, 5.139, 5.883], [8.926, 0.214, 7.904], [8.829, 6.307, 3.288], [0.274, 0.358, 5.432], [8.306, 4.058, 2.417], [5.327, 3.01, 2.111], [8.976, 7.847, 6.913], [4.344, 6.44, 9.113], [9.737, 7.774, 1.402], [2.37, 2.055, 6.154], [1.701, 7.666, 9.278], [5.981, 5.407, 2.936], [3.679, 9.832, 9.677], [6.796, 0.983, 3.269], [9.151, 10.217, 0.281], [9.718, 4.87, 9.857], [6.627, 9.254, 9.914], [9.126, 8.849, 4.644], [1.576, 4.099, 4.476], [0.21, 5.709, 7.62], [3.356, 6.134, 3.651], [0.15, 4.948, 2.063], [5.113, 0.883, 0.492], [9.084, 7.695, 9.459], [5.984, 10.378, 7.412], [2.305, 4.866, 9.979], [7.838, 2.065, 1.196], [3.424, 8.928, 4.546], [1.436, 1.573, 3.595], [4.299, 3.351, 4.42], [1.118, 8.539, 3.335], [8.05, 0.482, 5.673], [0.221, 6.493, 4.825], [9.311, 0.449, 3.075], [4.023, 1.669, 8.356], [7.214, 4.194, 0.075], [7.543, 8.889, 2.282], [6.712, 1.505, 9.207], [1.4, 2.999, 8.577], [9.633, 2.396, 9.717], [1.081, 0.201, 9.348], [6.192, 9.3, 4.734], [7.041, 6.968, 4.572], [3.907, 0.766, 2.723], [4.953, 7.951, 2.718], [4.715, 0.966, 5.339], [0.212, 3.636, 6.423], [1.213, 0.164, 1.543], [6.384, 5.377, 8.279], [8.439, 3.127, 7.602], [7.18, 3.118, 4.394], [2.63, 3.772, 2.092], [6.153, 2.663, 6.794], [3.168, 9.798, 7.119], [2.626, 1.926, 0.191], [0.595, 8.939, 7.403], [6.849, 6.857, 0.738]], "Ta": [[4.599, 9.475, 5.873], [4.087, 4.573, 2.926], [8.167, 8.62, 0.37], [4.49, 5.995, 7.121], [5.799, 5.484, 10.224], [0.177, 6.847, 2.636], [10.197, 3.75, 8.347], [7.516, 4.923, 3.947], [3.247, 0.256, 1.026], [4.134, 2.401, 6.66]], "Ti": [[0.937, 3.446, 2.751], [1.161, 5.264, 5.826], [0.035, 0.92, 0.167], [7.441, 1.208, 7.408], [9.521, 9.776, 6.454], [2.772, 6.429, 10.469], [7.651, 9.976, 4.021], [0.781, 2.178, 5.29], [10.407, 7.413, 8.289], [3.065, 3.138, 9.422], [8.375, 2.228, 3.099], [6.52, 7.359, 2.718], [2.125, 9.425, 8.549], [6.229, 2.441, 0.402], [7.061, 4.295, 6.927], [9.091, 3.713, 0.652], [0.541, 10.414, 3.373], [8.794, 7.095, 5.247], [5.466, 0.014, 9.239], [3.072, 7.922, 3.022], [5.13, 1.804, 3.574]]}}, "structure_relaxed_by_dft": {"cubic_cell_side_angstrom": 10.441, "positions_angstrom": {"O": [[10.296, 2.437, 1.52], [9.808, 2.873, 4.054], [4.875, 3.689, 10.015], [8.329, 5.191, 5.803], [1.859, 6.668, 1.646], [3.844, 4.063, 7.515], [2.754, 6.073, 6.392], [4.317, 5.719, 1.05], [4.981, 7.734, 6.676], [3.065, 8.827, 1.404], [5.699, 5.108, 5.834], [8.949, 0.243, 7.89], [8.773, 6.275, 3.303], [0.297, 0.35, 5.405], [8.215, 4.057, 2.437], [5.295, 3.005, 2.119], [8.953, 7.863, 6.899], [4.357, 6.432, 9.085], [9.678, 7.708, 1.392], [2.365, 2.077, 6.127], [1.682, 7.646, 9.244], [5.92, 5.426, 2.968], [3.668, 9.788, 9.64], [6.766, 0.998, 3.264], [9.086, 10.163, 0.278], [9.688, 4.889, 9.794], [6.568, 9.192, 9.867], [9.106, 8.825, 4.629], [1.578, 4.127, 4.418], [0.23, 5.702, 7.579], [3.333, 6.123, 3.651], [0.069, 4.883, 1.965], [5.072, 0.889, 0.482], [9.025, 7.633, 9.42], [5.975, 10.341, 7.374], [2.303, 4.867, 9.911], [7.818, 2.059, 1.203], [3.384, 8.898, 4.54], [1.446, 1.588, 3.576], [4.27, 3.324, 4.411], [1.095, 8.498, 3.302], [8.02, 0.473, 5.658], [0.226, 6.494, 4.792], [9.278, 0.45, 3.081], [4.005, 1.661, 8.347], [7.216, 4.185, 0.083], [7.514, 8.877, 2.276], [6.709, 1.495, 9.183], [1.421, 2.975, 8.52], [9.623, 2.417, 9.689], [1.09, 0.192, 9.347], [6.153, 9.26, 4.665], [7.019, 6.956, 4.594], [3.863, 0.701, 2.698], [4.909, 7.962, 2.684], [4.695, 0.956, 5.307], [0.239, 3.649, 6.378], [1.182, 0.165, 1.544], [6.383, 5.35, 8.251], [8.446, 3.085, 7.556], [7.182, 3.108, 4.459], [2.608, 3.777, 2.053], [6.143, 2.64, 6.8], [3.173, 9.802, 7.094], [2.596, 1.937, 0.212], [0.615, 8.908, 7.369], [6.837, 6.838, 0.773]], "Ta": [[4.59, 9.433, 5.843], [4.07, 4.55, 2.926], [8.105, 8.555, 0.37], [4.52, 5.957, 7.106], [5.782, 5.466, 10.202], [0.156, 6.773, 2.62], [10.185, 3.748, 8.306], [7.449, 4.917, 3.984], [3.19, 0.233, 0.986], [4.135, 2.375, 6.633]], "Ti": [[0.946, 3.402, 2.725], [1.187, 5.266, 5.792], [10.423, 0.925, 0.165], [7.436, 1.188, 7.372], [9.513, 9.74, 6.442], [2.764, 6.42, 10.436], [7.641, 9.949, 3.999], [0.78, 2.166, 5.262], [10.378, 7.385, 8.278], [3.056, 3.121, 9.391], [8.332, 2.242, 3.096], [6.477, 7.371, 2.75], [2.112, 9.402, 8.506], [6.226, 2.422, 0.376], [7.07, 4.257, 6.91], [9.091, 3.771, 0.685], [0.54, 10.358, 3.358], [8.783, 7.074, 5.245], [5.438, 0.013, 9.208], [3.042, 7.892, 3.008], [5.073, 1.756, 3.534]]}}, "run_times": ["melt and quench on the learned potential PET-MAD-S 1.6 (with VASP's single points, to correct its pressure), 6 runs (98 to 101 atoms): 7,466 to 9,910 s each on 4 vCPUs (AMD EPYC).", "r²SCAN+rVV10 relaxation in VASP, 6 runs (98 to 101 atoms): 348 to 2,146 s each on 16 vCPUs (AMD EPYC, Intel Xeon).", "r²SCAN response to a field in VASP, 4 runs (98 to 101 atoms): 1,794 to 2,245 s each on 16 vCPUs (AMD EPYC, Intel Xeon).", "r²SCAN+rVV10 force constants in VASP, 4 runs (98 to 101 atoms): 649 to 1,600 s each on 16 vCPUs (AMD EPYC, Intel Xeon).", "r²SCAN+rVV10 elastic constants in VASP, 6 runs (98 to 101 atoms): 1,229 to 3,442 s each on 16 vCPUs (AMD EPYC, Intel Xeon).", "HSE06 levels in VASP, 4 runs (98 to 101 atoms): 286 to 361 s each on 16 vCPUs (AMD EPYC).", "r²SCAN optical spectrum in VASP, 4 runs (98 to 101 atoms): 700 to 1,177 s each on 16 vCPUs (AMD EPYC)."]}